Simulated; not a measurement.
{"material": "amorphous Zr₂Al₂O₇", "defect": "Nb in place of Al", "method": "These results are calculated by density functional theory, in the hybrid HSE06 unless a key names another functional. The film is modelled by 6 periodic cells, with no surface, which were chosen from 8 for a low energy and a wide gap. First the learned potential PET-MAD-S 1.6 quenched them from the melt at about 60 K/ps, with springs to keep hot anions from pairing. r²SCAN then aged each by keeping whichever of over 100 local disturbances lowered it, and r²SCAN+rVV10 relaxed it to zero stress. Plain r²SCAN then relaxed its atoms once more. Each site is a random Al atom of a cell. The film only relaxes about the defect, and isn't melted or annealed with it, so an impurity that was there during growth may be bonded otherwise. Our plane-wave PAW DFT code relaxed each charge at fixed volume and spin, first in r²SCAN (500 eV) from distorted starts and from the neighbouring charges' structures, and then in HSE06 (450 eV) from the best of those, at Γ. Spin–orbit coupling and zero-point motion are left out. Charged cells have Kumagai and Oba's correction, and vertical levels that of Gake et al., both in our own code, with the film's dielectric constants from perturbation theory in r²SCAN, at Γ in one to three of its cells.", "known_error": "In our tests, mostly on vacancies, H and main-group guests in oxides and nitrides, a site's thermodynamic level in HSE06 moved by 0.05 eV in VASP at the same structures (root mean square), by 0.2 in a cell four times as large, and by 0.2 with 60% more starts, which moved a mean of six sites by 0.1. Most hardly moved, and a few by 1 eV or more. Those starts moved HSE06's vertical levels by 0.4 eV, and formation energies in both HSE06 and r²SCAN by 0.2, apart from two sites in Si₃N₄. Where we compared them, HSE06's gaps of such cells lay from about 1.5 eV under measured ones (SiO₂ and AlN) to about 1 over (Nb₂O₅), so whether a level near an edge is in a real film's gap isn't settled.", "check_against_measurements": "In HSE06, eleven vertical levels in amorphous oxides were 0.9 eV from measured absorption, photoemission and detrapping energies (root mean square), which misses our bar of 0.6, though an absorption also has the attraction that these leave out. The error in a change was 1.2 eV, against 2.1 for predicting none. HSE06's thermodynamic levels in two silicate glasses failed against redox potentials in melts: under 80% of pairs were in order, and changes were worse than predicting none. A melt compensates each charge and these cells don't, and the errors follow the defect's charge, by about 1 eV for each unit.", "definitions": "A level is the Fermi level at which two relaxed charges are equal in energy, whatever barrier lies between them. A vertical level keeps the atoms of its first charge, and has no attraction between electron and hole. Each method's edges are its own highest filled and lowest empty levels of the same cell with nothing added. They can be tail states, and they and the film's own traps can lie on the miscoordinated atoms that a fast quench leaves. U is the level at which a charge gains an electron less that at which it loses one. It is given only at sites where every carrier is on or beside the defect, and the spin on the Nb changes in both steps with no bond between anions made or broken, so its mean needn't be the difference of the mean levels. A carrier counts as spread if under about half of it lies in a sphere of 15 atoms' volume. So small a cell can't hold a shallow, hydrogen-like state. A state with no unpaired electron is spin-restricted. Each method has its own state of each charge, which is the lowest that it found, except that one with a spread carrier has to be 0.7 eV lower to count, and one with a carrier trapped elsewhere 0.5 eV. Charges that weren't tried can be lower, as the film itself can trap further carriers. A bond is any contact within 0.45 Å of the covalent radii's sum that no third atom bridges at over 80°. Formation energies have the Fermi level at the method's own valence edge, and exchange atoms with bcc Nb and fcc Al. They leave out what the glass itself gained, where undoing the defect shows a gain. If the Nb held all the change, its formal valence would be the charge plus 3. An atom's spin or share is that in its Voronoi cell.", "charges_tried": ["+2", "+1", "0", "−1"], "site": "3 of 6", "place_angstrom": [-0.12, 9.54, 8.45], "bonds_of_the_Al_that_was_there_in_r2scan": "O at 1.70, O at 1.76, O at 1.77, O at 1.83 Å", "the_host_cells_atoms_by_number_of_bonds_in_r2scan": {"Al": {"4": 6, "5": 11, "6": 3}, "O": {"2": 1, "3": 41, "4": 27, "5": 1}, "Zr": {"6": 5, "7": 9, "8": 6}}, "structure_before_relaxing_made_from_the_r2scan_host": {"lattice_angstrom": [[10.714, -0.112, -0.117], [-0.111, 10.955, 0.181], [-0.117, 0.184, 10.579]], "positions_angstrom": {"Al1": [8.22, 5.97, 4.53], "Al2": [1.67, 11.92, 8.99], "Al3": [3.03, 5.37, 9.95], "Al4": [2.36, 6.04, 5.57], "Al5": [3.88, 1.42, 3.73], "Al6": [2.24, 8.37, 7.06], "Al7": [3.09, 9.42, 4.25], "Al8": [5.32, 5.04, 1.35], "Al9": [0.44, 10.5, 5.94], "Al10": [8.19, 6.18, 1.5], "Al11": [6.21, 10.92, 4.42], "Al12": [10.07, 7.25, 6.2], "Al13": [9.05, 4.87, 7.51], "Al14": [2.43, 8.72, 9.98], "Al15": [0.48, 9.7, 2.77], "Al16": [6.4, 0.67, 9.99], "Al17": [9.58, 0.92, 4.0], "Al18": [8.04, 8.99, 10.18], "Al19": [10.27, 1.46, 7.39], "O20": [3.46, 7.43, 6.14], "O21": [1.35, 4.75, 6.34], "O22": [5.18, 2.95, 7.46], "O23": [4.55, 4.38, 10.53], "O24": [7.58, 3.0, 1.59], "O25": [10.49, 10.19, 4.18], "O26": [0.03, 1.33, 9.42], "O27": [7.52, 8.66, 8.51], "O28": [3.18, 10.85, 3.2], "O29": [9.52, 5.05, 0.88], "O30": [9.71, 9.64, 9.77], "O31": [1.08, 7.31, 6.11], "O32": [3.54, 7.08, 9.63], "O33": [7.69, 10.77, 10.78], "O34": [8.66, 0.64, 7.5], "O35": [5.28, 4.23, 2.88], "O36": [8.04, 10.95, 4.48], "O37": [4.25, 8.09, 3.63], "O38": [9.62, 4.55, 9.16], "O39": [3.62, 9.01, 1.01], "O40": [9.45, 2.41, 0.06], "O41": [1.24, 5.3, 9.75], "O42": [9.86, 9.13, 6.68], "O43": [9.32, 5.28, 5.77], "O44": [4.66, 10.03, 5.07], "O45": [3.22, 2.28, 2.34], "O46": [9.79, 1.19, 2.27], "O47": [10.56, 1.17, 5.52], "O48": [6.85, 3.41, 5.56], "O49": [5.54, 9.14, 7.09], "O50": [0.85, 3.25, 1.36], "O51": [8.86, 7.26, 0.18], "O52": [2.43, 5.87, 3.78], "O53": [8.99, 2.66, 4.07], "O54": [9.31, 3.02, 7.04], "O55": [4.94, 0.8, 0.14], "O56": [1.74, 8.62, 3.27], "O57": [7.41, 7.53, 2.46], "O58": [2.77, 5.2, 1.28], "O59": [2.07, 10.51, 10.01], "O60": [8.18, 5.06, 3.06], "O61": [6.55, 6.13, 5.12], "O62": [6.73, 2.38, 9.48], "O63": [6.9, 5.35, 0.56], "O64": [1.14, 8.31, 8.6], "O65": [1.11, 2.54, 7.71], "O66": [3.78, 1.5, 5.49], "O67": [9.22, 7.45, 4.58], "O68": [6.28, -2.27, 10.36], "O69": [6.42, 0.61, 5.99], "O70": [7.17, 8.8, 5.33], "O71": [0.19, 4.42, 3.54], "O72": [3.35, 1.3, 7.99], "O73": [9.58, 9.36, 1.94], "O74": [1.88, 2.93, 4.71], "O75": [3.47, 9.21, 8.28], "O76": [1.38, 7.54, 0.54], "O77": [9.65, 6.64, 7.86], "O78": [4.77, 6.65, 1.66], "O79": [1.06, -0.05, 1.41], "O80": [2.39, 2.13, 10.19], "O81": [5.61, 6.62, 7.51], "O82": [6.43, 9.87, 2.97], "O83": [0.66, 10.96, 7.73], "O84": [7.36, 4.45, 8.02], "O85": [3.86, 4.81, 5.86], "O86": [3.2, 4.16, 8.53], "O87": [5.94, 11.2, 8.5], "O88": [2.13, 9.81, 5.86], "O89": [5.67, 1.46, 3.52], "Zr90": [3.04, 0.32, 0.98], "Zr91": [10.71, 3.5, 5.26], "Zr92": [9.77, 0.45, 11.0], "Zr93": [5.72, 4.83, 6.61], "Zr94": [4.5, 0.0, 6.83], "Zr95": [7.2, 2.18, 7.24], "Zr96": [2.76, 7.1, 2.16], "Zr97": [7.54, 9.91, 7.02], "Zr98": [5.23, 8.06, 8.8], "Zr99": [9.63, 3.32, 2.13], "Zr100": [2.14, 3.94, 2.8], "Zr101": [8.36, 9.04, 3.54], "Zr102": [10.45, 6.58, 9.86], "Zr103": [5.53, 8.5, 1.83], "Zr104": [5.37, 7.84, 5.46], "Zr105": [7.83, 4.01, 10.19], "Zr106": [4.36, 2.7, 9.4], "Zr107": [0.49, 3.38, 9.95], "Zr108": [6.79, 3.18, 3.46], "Zr109": [2.87, 3.12, 6.61], "Nb110": [-0.12, 9.54, 8.45]}}, "gap_in_hse06_ev": 5.06, "gap_in_r2scan_ev": 3.94, "levels": [{"charges": "+2/+1", "above_valence_edge_in_hse06_ev": 2.92, "below_conduction_edge_in_hse06_ev": 2.14, "above_valence_edge_in_r2scan_ev": 2.17}, {"charges": "+1/0", "above_valence_edge_in_hse06_ev": 3.73, "below_conduction_edge_in_hse06_ev": 1.34, "above_valence_edge_in_r2scan_ev": 2.96}, {"charges": "0/−1", "above_valence_edge_in_hse06_ev": 4.38, "below_conduction_edge_in_hse06_ev": 0.69, "above_valence_edge_in_r2scan_ev": 3.58}], "vertical_levels": [{"from_charge": "+2", "to_charge": "+1", "above_valence_edge_in_hse06_ev": 4.08, "below_conduction_edge_in_hse06_ev": 0.98}, {"from_charge": "+1", "to_charge": "+2", "above_valence_edge_in_hse06_ev": 1.73, "below_conduction_edge_in_hse06_ev": 3.33}, {"from_charge": "+1", "to_charge": "0", "above_valence_edge_in_hse06_ev": 4.75, "below_conduction_edge_in_hse06_ev": 0.31}, {"from_charge": "0", "to_charge": "+1", "above_valence_edge_in_hse06_ev": 2.63, "below_conduction_edge_in_hse06_ev": 2.44}, {"from_charge": "−1", "to_charge": "0", "above_valence_edge_in_hse06_ev": 3.35, "below_conduction_edge_in_hse06_ev": 1.71}], "u_by_charge_in_hse06_ev": {"+1": 0.81, "0": 0.65}, "states_in_hse06": [{"charge": "+2", "unpaired_electrons": 0, "lowest_of_the_charges_tried_at_fermi_levels": "below 2.92 eV", "formation_energy_in_r2scan_ev": -2.13, "correction_included_in_hse06_ev": 0.76, "bonds_of_the_added_Nb": "O at 1.81, O at 1.93, O at 2.00, O at 2.01, O at 2.03, O at 2.09 Å", "unpaired_electrons_tried_in_either_method": [0], "starts": {"HSE06": 1, "r²SCAN": 7}, "largest_force_ev_per_angstrom": 0.017, "relaxed_positions_of_atoms_that_moved_over_0.15_angstrom": {"Al13": [8.95, 4.63, 7.47], "O27": [8.17, 9.01, 8.45], "O30": [9.93, 9.65, 10.02], "O38": [9.58, 4.69, 9.09], "O42": [9.78, 9.17, 6.37], "O43": [9.22, 5.53, 5.99], "O49": [5.76, 9.11, 7.19], "O64": [1.29, 8.41, 8.61], "O67": [9.27, 7.41, 4.44], "O68": [6.3, -2.26, 10.19], "O75": [3.54, 9.25, 8.13], "O77": [9.88, 7.16, 8.05], "O83": [0.55, 10.82, 7.72], "O87": [5.89, 11.36, 8.48], "Zr97": [7.59, 9.97, 6.79], "Zr98": [5.07, 7.99, 8.79], "Zr102": [10.44, 6.49, 10.06], "Nb110": [-0.46, 9.22, 8.44]}}, {"charge": "+1", "unpaired_electrons": 1, "carriers": "on or beside the defect", "lowest_of_the_charges_tried_at_fermi_levels": "above 2.92 eV and below 3.73 eV", "formation_energy_in_r2scan_ev": 0.04, "correction_included_in_hse06_ev": 0.27, "bonds_of_the_added_Nb": "O at 1.85, O at 1.97, O at 2.05, O at 2.08, O at 2.11, O at 2.13 Å", "atoms_with_most_spin": [{"atom": "Nb110", "spin": 0.57}, {"atom": "Zr102", "spin": 0.17, "from_the_added_atom_angstrom": 3.0, "bonds": "O at 2.06, O at 2.13, O at 2.15, O at 2.17, O at 2.23, O at 2.25, O at 2.75 Å"}], "unpaired_electrons_tried_in_either_method": [1], "starts": {"HSE06": 1, "r²SCAN": 10}, "largest_force_ev_per_angstrom": 0.041, "relaxed_positions_of_atoms_that_moved_over_0.15_angstrom": {"Al13": [8.97, 4.67, 7.47], "O27": [8.1, 8.98, 8.48], "O30": [9.81, 9.75, 10.05], "O42": [9.8, 9.12, 6.39], "O43": [9.27, 5.45, 5.92], "O49": [5.76, 9.13, 7.19], "O64": [1.31, 8.34, 8.58], "O67": [9.26, 7.39, 4.44], "O77": [9.83, 7.04, 7.96], "O83": [0.56, 10.82, 7.76], "O87": [5.86, 11.38, 8.51], "Zr97": [7.62, 9.95, 6.82], "Nb110": [-0.48, 9.15, 8.51]}}, {"charge": "0", "unpaired_electrons": 0, "carriers": "on or beside the defect", "lowest_of_the_charges_tried_at_fermi_levels": "above 3.73 eV and below 4.38 eV", "formation_energy_in_r2scan_ev": 3.0, "bonds_of_the_added_Nb": "O at 1.86, O at 2.02, O at 2.09, O at 2.10, O at 2.23, O at 2.25 Å", "other_minima": [{"uncorrected_energy_over_this_in_hse06_ev": 0.25, "unpaired_electrons": 2}], "unpaired_electrons_tried_in_either_method": [0, 2], "starts": {"HSE06": 2, "r²SCAN": 13}, "largest_force_ev_per_angstrom": 0.035, "relaxed_positions_of_atoms_that_moved_over_0.15_angstrom": {"Al12": [10.09, 7.17, 6.02], "Al18": [8.02, 9.07, 10.31], "O27": [8.05, 8.93, 8.5], "O30": [9.76, 9.77, 10.05], "O42": [9.81, 9.04, 6.38], "O49": [5.75, 9.15, 7.19], "O64": [1.3, 8.25, 8.55], "O67": [9.24, 7.37, 4.4], "O77": [9.71, 6.81, 7.82], "O83": [0.56, 10.8, 7.78], "O87": [5.85, 11.39, 8.52], "Zr97": [7.64, 9.96, 6.84], "Nb110": [-0.56, 9.03, 8.56]}}, {"charge": "−1", "unpaired_electrons": 1, "carriers": "on or beside the defect", "lowest_of_the_charges_tried_at_fermi_levels": "above 4.38 eV", "formation_energy_in_r2scan_ev": 6.57, "correction_included_in_hse06_ev": -0.08, "bonds_of_the_added_Nb": "O at 1.92, O at 2.10, O at 2.13, O at 2.15, O at 2.23, O at 2.36 Å", "atoms_with_most_spin": [{"atom": "Nb110", "spin": 0.62}, {"atom": "Zr97", "spin": 0.13, "from_the_added_atom_angstrom": 2.9, "bonds": "O at 1.99, O at 2.07, O at 2.07, O at 2.15, O at 2.26, O at 2.33, O at 2.60 Å"}], "other_minima": [{"uncorrected_energy_over_this_in_hse06_ev": 0.47, "unpaired_electrons": 3, "carriers": "some trapped elsewhere in the film"}], "unpaired_electrons_tried_in_either_method": [1, 3], "starts": {"HSE06": 2, "r²SCAN": 12}, "largest_force_ev_per_angstrom": 0.035, "relaxed_positions_of_atoms_that_moved_over_0.15_angstrom": {"Al12": [10.1, 7.18, 5.97], "Al18": [8.03, 9.07, 10.34], "O25": [10.64, 10.35, 4.16], "O27": [7.93, 8.84, 8.56], "O30": [9.74, 9.8, 10.06], "O42": [9.83, 9.04, 6.28], "O49": [5.76, 9.18, 7.2], "O64": [1.3, 8.23, 8.54], "O67": [9.23, 7.34, 4.37], "O77": [9.67, 6.78, 7.75], "O83": [0.53, 10.87, 7.76], "O87": [5.76, 11.44, 8.57], "Zr97": [7.76, 9.91, 6.89], "Nb110": [-0.66, 8.98, 8.54]}}]}